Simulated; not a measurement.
{"formula": "MgIrPtIn", "space_group": "F-43m", "property": "optical response and colour of a metal", "method": {"name": "r²SCAN", "program": "dft", "known_error": "In our tests on 21 metals, its reflectance near 633 nm missed the measured one by 4 percentage points in the median, but by 19 to 28 in copper, TiN and AuAl₂, and in an earlier test by 38 in VN."}, "notes": ["The spectrum is that of independent particles, without local fields or spin–orbit coupling. The free electrons' damping isn't calculated, but taken as 0.1 eV. The transitions between bands are smeared by 0.1 eV, and their lifetimes, which would smooth peaks and dips, are left out.", "A reflectance is a flat surface's at normal incidence, and the colour is that of its mirror reflection in daylight. They and ε are means over polarisations. The film is free-standing and has that mean ε, and the sunlight is AM1.5G. The sphere is far smaller than the wavelength, and a value for a range is a mean over photon energy.", "The lowest plasmon is taken as the first energy at which ε₁ rises through zero with an ε₂ under 2, or under 5 if that zero is sharp. The strongest peak of energy loss can lie far higher. Over 8 eV ε₁ often grazes zero, so the plasmon can be many eV wide, and another zero could have counted. Its energy hasn't been tested against measurement."], "values": {"unscreened_plasma_energy_of_free_electrons_eV": 5.53, "lowest_plasmon_eV": 15.96, "interband_onset_eV": null, "reflectance_percent": {"450 nm": 45, "550 nm": 54, "633 nm": 57, "650 nm": 58}, "permittivity_at_633_nm": {"ε1": -5.0, "ε2": 16}, "interband_ε2": {"0.5 eV": 59, "0.75 eV": 32, "1 eV": 27, "1.25 eV": 23, "1.5 eV": 20, "2 eV": 15, "3 eV": 11, "5 eV": 7.3}, "plasmonic_quality_−ε1/ε2_at_633_nm": 0.31, "colour_CIELAB": {"L*": 78, "a*": 2, "b*": 8, "C*": 8}, "sunlight_absorbed_by_an_opaque_piece_percent": 38, "daylight_through_a_10_nm_film_percent": 32, "absorption_of_a_small_sphere_in_water_um2_per_um3": {"400 to 700 nm": 20, "700 to 1350 nm": 5.8}, "mean_interband_ε2_from_800_to_2500_nm": 29}, "structure": {"cell": {"a": 6.366}, "sites": [["Mg", "4a", 0, 0, 0], ["Ir", "4c", 0.25, 0.25, 0.25], ["Pt", "4d", 0.75, 0.75, 0.75], ["In", "4b", 0.5, 0.5, 0.5]], "relaxed_in": "r²SCAN", "starting_structure": "a calculated one from the Alexandria database"}, "ground_state": {"method": "r²SCAN", "program": "dft", "energy_above_hull_meV_per_atom": 75, "magnetic_order": "none"}, "notes_on_the_results": {"notes": ["The mean ε₁ first rises through zero at 4.30 eV, but with an ε₂ of 6.6 that is too damped to count as a plasmon. The lowest zero that is sharp, or has little loss, is the plasmon at 15.96 eV.", "The mean ε₂ of the transitions between bands is already over 1 at 0.3 eV, the lowest energy that is looked at, so no onset is given. A clear window, in which it stays under 1 just above the plasmon, is looked for only where the plasmon lies under 5 eV.", "Between 0.5 and 5 eV, a small sphere of it in water absorbs with its most prominent peak at 4.28 eV, where its cross-section for each volume is 54 μm² per μm³ and ε is −0.07 + 6.6i. The sphere's plasmon needs ε₁ near −3.5 and a small ε₂."]}, "run_times": {"this_property": ["r²SCAN single point with independent-particle optics (4 atoms, 1,024 k-points, 62 bands, k·p interpolation between the k-points): 30 s on 4 vCPUs (Intel Xeon)."]}}